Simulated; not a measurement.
{"formula": "YO", "space_group": "R-3m", "property": "Raman spectrum", "method": {"name": "harmonic modes at Γ, from force constants by perturbation theory in r²SCAN", "program": "The DFT code, with our own scripts for the modes and their symmetries", "known_error": "In our tests on 8 metals, half of 23 measured Raman lines were met within 2.1%, but three were 13 to 15% off."}, "notes": ["Only a few kinds of bond are examined in naming a mode's motion, so it may also stretch others.", "The lines' areas aren't calculated.", "The k-points can move a metal's low modes far: in our tests a denser mesh raised one by half in one metal, and made a large imaginary one real in another."], "caution": "Some of these results are doubtful; see the notes after them.", "values": {"lines_allowed_by_symmetry": 2, "strongest_line_cm-1": null, "strongest_line_percent_of_area": null, "strongest_line_efficiency_1e-9_per_cm_per_sr": null, "total_efficiency_1e-9_per_cm_per_sr": null, "lines": [{"frequency_cm-1": 368, "symmetry": "Eg", "kinetic_energy_and_motion": "O 100%"}, {"frequency_cm-1": 598, "symmetry": "A1g", "kinetic_energy_and_motion": "O 100%; stretches Y–O"}], "optical_modes_by_where_symmetry_allows_them": {"Raman": "A1g + Eg", "infrared": "2A2u + 2Eu"}}, "structure": {"cell": {"a": 3.596, "c": 19.363}, "sites": [["Y", "3a", 0, 0, 0], ["Y", "3b", 0, 0, 0.5], ["O", "6c", 0, 0, 0.1131]], "relaxed_in": "r²SCAN", "starting_structure": "a calculated one from the Alexandria database"}, "ground_state": {"method": "r²SCAN", "program": "dft", "energy_above_hull_meV_per_atom": 88, "magnetic_order": "none"}, "notes_on_the_results": {"notes": ["In r²SCAN the crystal has no gap, so any laser would be in resonance.", "A separate calculation of its harmonic spectrum, by frozen waves, found no imaginary mode at its own wavevectors.", "The remaining notes are on the crystal's structure and ground state.", "The ground state's bands, in r²SCAN, touch or overlap only slightly, and that functional can close a real gap."]}, "run_times": {"this_property": ["r²SCAN DFPT Γ-point phonons with their ground state (4 atoms, 2,916 k-points): 89 s on 16 vCPUs (AMD EPYC)."]}}